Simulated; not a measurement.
{"formula": "Cs4Au7Sn2", "space_group": "R-3m", "property": "orbital make-up of the electronic states", "method": {"name": "r²SCAN, with Löwdin's projections of the states", "program": "our DFT code", "known_error": "In our tests on 61 crystals, our DFT code and VASP agreed within 0.05 eV on a centre and 1 point on a share nine times in ten, but another choice of orbitals often changes a share by 10 to 60% of itself, and typically moves a centre by 0.1 eV, or by 0.3 for an early metal's d and 0.7 for a metal's p."}, "notes": ["Our DFT code projects the states on free atoms' orbitals, made orthogonal by Löwdin's method, and our own script averages over energy, so counts and shares are approximate.", "A shell's centre is the mean energy of the middle 80% of its filled states, over all its element's atoms, and its marks are the means around their 10% and 90% points. Its count includes its share of the bonds, so a formally empty shell has one too.", "Energies are from the Fermi level, and states are counted down to −12 eV, or −17 for Cs 5p, Sn 5s and Sn 5p. A shell may have gaps between its marks, so its centre is a mean and needn't be a level. Weight in a distant band can pull a mark far out, and the centre too.", "Densities of states are of both spins, and are converged to about 5%, except beside narrow peaks and in dips. Those at the Fermi level are averaged over about 0.1 eV, so beside a steep edge they take in its tail.", "The empty d shell of Cs isn't projected on, though those of Ca, Sr and Ba are. So the other atoms' figures take in part of that weight, and can read up to about a fifth higher than they would beside one of those three.", "These states are calculated without spin–orbit coupling, which would split Au 5d, Cs 5p and Sn 5p."], "caution": "Some of these results are doubtful; see the notes after them.", "values": {"filled_shells": {"Cs 5p": {"electrons_per_atom": 6.0, "centre_eV": -10.24, "lower_mark_eV": -10.7, "upper_mark_eV": -9.7}, "Au 5d": {"electrons_per_atom": 9.8, "centre_eV": -4.5, "lower_mark_eV": -5.9, "upper_mark_eV": -3.4}, "Sn 5s": {"electrons_per_atom": 1.6, "centre_eV": -7.76, "lower_mark_eV": -9.4, "upper_mark_eV": -3.1}, "Sn 5p": {"electrons_per_atom": 3.1, "centre_eV": -2.83, "lower_mark_eV": -6.1, "upper_mark_eV": -0.8}}, "states_at_the_fermi_level_per_eV_per_atom": 0.24, "mean_states_per_eV_per_atom_in_ranges_from_the_fermi_level": {"−1.5 to 0 eV": 0.14, "−0.3 to 0 eV": 0.23, "0 to 0.3 eV": 0.28, "0 to 1.5 eV": 0.43}, "shares_at_the_fermi_level_percent": {"Sn 5p": 23, "Au 5d": 9, "Sn 5s": 8, "the rest": 60}, "states_at_the_fermi_level_per_eV_per_atom_of_its_element": {"Au 5d": 0.04, "Sn 5s": 0.13, "Sn 5p": 0.35}}, "structure": {"cell": {"a": 6.931, "c": 29.582}, "sites": [["Cs", "6c", 0, 0, 0.1865], ["Cs", "6c", 0, 0, 0.3149], ["Au", "3a", 0, 0, 0], ["Au", "18h", 0.1355, 0.8645, 0.0763], ["Sn", "6c", 0, 0, 0.4496]], "relaxed_in": "r²SCAN", "starting_structure": "a measured one from the Crystallography Open Database"}, "ground_state": {"method": "r²SCAN", "program": "our DFT code", "energy_above_hull_meV_per_atom": 0, "magnetic_order": "none"}, "notes_on_the_results": {"notes": ["Within 1.5 eV of the Fermi level the density of states, per eV and atom and averaged over about 0.1 eV, is highest (0.69) at the upper end of that range. Within 1.5 eV of the Fermi level it is lowest (0.072) at −0.40 eV.", "The rest of the states lies in shells that aren't named, such as most elements' outer s, or in no orbital, as between the atoms. At the Fermi level it is so large that the named shells are a poor description. Most metals' empty p shells aren't projected on, so their neighbours' counts and shares take in part of that weight."]}, "run_times": {"this_property": ["Our DFT code, r²SCAN single point with density of states (13 atoms, 6×6×6 k-mesh, 11×11×11 k-mesh for the density of states): 51 s on 16 vCPUs (AMD EPYC)."]}}